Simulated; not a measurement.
{"material": "amorphous Nb₀.₇Si₀.₃O₂.₃₅ on Ge₇Sn", "family": "amorphous insulators on silicon, germanium and other cubic channels", "design": {"channel": "Ge7Sn", "host": "Nb", "guest": "Si", "share": 0.3, "nitrogen": 0}, "what": "one periodic stack of amorphous Nb₀.₇Si₀.₃O₂.₃₅ and Ge₇Sn(001), with two interfaces", "formula": "Nb28Sn12Ge76O110Si12", "method": "A stack is periodic, with two abrupt interfaces on Ge₇Sn(001), and has no native oxide, interlayer, hydrogen or fixed charge. The insulator has just enough extra anions to take the electrons of the faces' cut bonds. The channel is an unstrained, ordered cell of eight atoms, and not a random alloy. The insulator was melted and quenched between the faces by the learned potential PET-MAD, with every mass set to 25 u, under restraints that keep the channel whole, its back bonds free of anions, the anions apart and the film unpolarised. Then r²SCAN relaxed it for up to about eight steps at one k-point, with the channel's inner planes held, and lined up the two sides by the potentials at their atoms. The insulator's edges are medians over 6 cells of the glass alone, which PET-MAD quenched and r²SCAN relaxed. They are from PBE0 with 1/ε∞ of exact exchange, in one snapshot of PET-MAD's zero-point and 300 K vibrations. The channel's edges are HSE06's at r²SCAN's lattice, with the valence edge raised as spin–orbit coupling raises r²SCAN's. The code is our DFT code, but for the channel's lattice and spin–orbit shift and the glass's ε∞, which are VASP's.", "check_against_measurements": {"summary": "This method failed its check, against internal photoemission from one group on 12 channels and photoemission from seven groups on silicon. Between channels, a change in the insulator's conduction edge over the channel's valence edge was 0.68 eV off (root mean square), where 0.5 was allowed and predicting no change gives 0.70. A change of insulator was 0.69 eV off for electrons, against 0.64, and 0.87 for holes, against 0.92. Without silica, both were about twice as far off as predicting no change. Against internal photoemission, the conduction edges of insulators other than silica lay 0.5 eV too low on silicon, on average, and 0.5 eV too high on germanium. Barriers for holes were 0.7 eV too high on average, and Al₂O₃'s and HfO₂'s on silicon 0.9 to 2.3 eV too high. Nine of the alloy channels weren't compared, SiGe among them. The channel's gap, which the barrier for electrons subtracts, is unchecked, as are the density, the permittivity and the bonds.", "properties": {}}, "caveats": ["The potential feels no long-range field, and it sets where the ions near the interface end up, and so the interface's dipole. Melting eight pairs again in r²SCAN moved their mean barriers by up to 0.7 eV, and the standard errors leave that out.", "A stack has a gap if r²SCAN gives it over 0.3 eV at its one k-point. The others are averaged in, and the mean is unsound if they are the majority.", "By our own rule, a cell is partly crystallised if its cations' strongest Bragg peak is over half a perfect crystal's. Glassy ones have 0.15 to 0.4 of it, and some lie between.", "The hybrid's gaps of these glasses can miss those of real films by about 2 eV either way. Silica's is 9.9 eV against a measured 8.9 (Afanas'ev and Stesmans, 2000)."], "caution": "Some of these results are doubtful; see the notes after them.", "this_stack": {"electron_barrier_ev": 2.076, "hole_barrier_ev": 3.619, "r2scan_gap_at_one_k_point_ev": 0.649}, "mean_of_all_stacks": {"electron_barrier_ev": 1.64, "hole_barrier_ev": 4.055, "percent_with_a_gap": 70.0}, "partly_crystallised": false, "strongest_bragg_peak_of_the_cations": 0.241, "mean_atom_of_the_channel_faces": {"bonds_to_insulator_anions": 2.0, "bonds_to_insulator_cations": 0.0, "bonds_along_the_face": 0.0, "share_with_under_four_bonds": 0.062}, "largest_force_left_ev_angstrom": 0.058, "quench_ps": 13.8, "structure_from_learned_potential": {"lattice_angstrom": [[11.592, 0.0, 0.0], [0.0, 11.592, 0.0], [0.0, 0.0, 38.514]], "sites_fractional": [["Ge", 0.991, 0.9818, 0.3878], ["Ge", 0.2817, 0.2859, 0.3796], ["Ge", 0.9649, 0.4641, 0.3789], ["Ge", 0.2797, 0.7617, 0.3849], ["Ge", 0.4886, 0.9624, 0.3811], ["Ge", 0.7659, 0.259, 0.3751], ["Ge", 0.5042, 0.4746, 0.3788], ["Ge", 0.7686, 0.7962, 0.375], ["Ge", 0.1271, 0.3779, 0.3426], ["Sn", 0.3796, 0.1208, 0.344], ["Ge", 0.1298, 0.8696, 0.3475], ["Sn", 0.3861, 0.6246, 0.3418], ["Ge", 0.6289, 0.3673, 0.3384], ["Sn", 0.893, 0.1176, 0.3403], ["Ge", 0.6243, 0.8818, 0.3366], ["Sn", 0.8725, 0.6277, 0.3414], ["Ge", 0.0109, 0.2569, 0.3018], ["Ge", 0.2434, 0.9954, 0.3047], ["Ge", 0.0083, 0.7555, 0.3037], ["Ge", 0.2472, 0.5003, 0.303], ["Ge", 0.5024, 0.2487, 0.3017], ["Ge", 0.7501, 0.0022, 0.3007], ["Ge", 0.5061, 0.7538, 0.3006], ["Ge", 0.7448, 0.498, 0.3014], ["Ge", 0.125, 0.125, 0.2646], ["Ge", 0.375, 0.375, 0.2646], ["Ge", 0.125, 0.625, 0.2646], ["Ge", 0.375, 0.875, 0.2646], ["Ge", 0.625, 0.125, 0.2646], ["Ge", 0.875, 0.375, 0.2646], ["Ge", 0.625, 0.625, 0.2646], ["Ge", 0.875, 0.875, 0.2646], ["Ge", 0.0041, 0.9959, 0.2282], ["Ge", 0.2459, 0.2541, 0.2282], ["Ge", 0.0041, 0.4959, 0.2282], ["Ge", 0.2459, 0.7541, 0.2282], ["Ge", 0.5041, 0.9959, 0.2282], ["Ge", 0.7459, 0.2541, 0.2282], ["Ge", 0.5041, 0.4959, 0.2282], ["Ge", 0.7459, 0.7541, 0.2282], ["Ge", 0.125, 0.375, 0.1894], ["Sn", 0.375, 0.125, 0.1894], ["Ge", 0.125, 0.875, 0.1894], ["Sn", 0.375, 0.625, 0.1894], ["Ge", 0.625, 0.375, 0.1894], ["Sn", 0.875, 0.125, 0.1894], ["Ge", 0.625, 0.875, 0.1894], ["Sn", 0.875, 0.625, 0.1894], ["Ge", 0.0041, 0.2541, 0.1505], ["Ge", 0.2459, 0.9959, 0.1505], ["Ge", 0.0041, 0.7541, 0.1505], ["Ge", 0.2459, 0.4959, 0.1505], ["Ge", 0.5041, 0.2541, 0.1505], ["Ge", 0.7459, 0.9959, 0.1505], ["Ge", 0.5041, 0.7541, 0.1505], ["Ge", 0.7459, 0.4959, 0.1505], ["Ge", 0.125, 0.125, 0.1141], ["Ge", 0.375, 0.375, 0.1141], ["Ge", 0.125, 0.625, 0.1141], ["Ge", 0.375, 0.875, 0.1141], ["Ge", 0.625, 0.125, 0.1141], ["Ge", 0.875, 0.375, 0.1141], ["Ge", 0.625, 0.625, 0.1141], ["Ge", 0.875, 0.875, 0.1141], ["Ge", 0.007, 0.9939, 0.0773], ["Ge", 0.2431, 0.2535, 0.0754], ["Ge", 0.995, 0.5089, 0.0759], ["Ge", 0.2503, 0.7485, 0.0774], ["Ge", 0.4962, 0.9987, 0.0766], ["Ge", 0.7557, 0.247, 0.0771], ["Ge", 0.4983, 0.4991, 0.078], ["Ge", 0.7555, 0.753, 0.0763], ["Ge", 0.12, 0.3881, 0.0394], ["Sn", 0.3483, 0.1014, 0.035], ["Ge", 0.103, 0.8451, 0.0414], ["Sn", 0.3826, 0.6306, 0.0346], ["Ge", 0.6126, 0.3598, 0.0447], ["Sn", 0.8853, 0.1222, 0.0349], ["Ge", 0.6287, 0.8792, 0.0409], ["Sn", 0.9039, 0.6633, 0.03], ["Ge", 0.9985, 0.2785, 0.9972], ["Ge", 0.2358, 0.9376, 0.9969], ["Ge", 0.9598, 0.8429, 0.9823], ["Ge", 0.2362, 0.5047, 0.998], ["Ge", 0.5114, 0.2195, 0.0053], ["Ge", 0.721, 0.0168, 0.0006], ["Ge", 0.5564, 0.7306, 0.0013], ["Ge", 0.6494, 0.4837, 0.9945], ["Si", 0.1669, 0.3734, 0.7271], ["Nb", 0.1576, 0.1897, 0.7859], ["Si", 0.9888, 0.123, 0.4599], ["O", 0.4732, 0.2526, 0.8818], ["Nb", 0.4212, 0.7793, 0.7768], ["O", 0.3022, 0.4353, 0.9616], ["O", 0.5763, 0.5085, 0.4178], ["O", 0.1281, 0.5874, 0.9771], ["O", 0.4588, 0.709, 0.8895], ["O", 0.86, 0.9012, 0.3964], ["O", 0.2561, 0.6975, 0.9289], ["O", 0.4771, 0.2858, 0.9652], ["Si", 0.1733, 0.2901, 0.4546], ["O", 0.2115, 0.071, 0.5442], ["O", 0.1189, 0.3774, 0.8417], ["O", 0.8427, 0.7204, 0.4578], ["O", 0.1235, 0.3416, 0.7666], ["Si", 0.672, 0.0619, 0.8288], ["O", 0.3884, 0.5464, 0.7048], ["Si", 0.4388, 0.4153, 0.9546], ["O", 0.8354, 0.9726, 0.8873], ["O", 0.2867, 0.3008, 0.7222], ["O", 0.4853, 0.6596, 0.8104], ["O", 0.3848, 0.9264, 0.9093], ["O", 0.4011, 0.5908, 0.4576], ["Si", 0.1274, 0.6665, 0.942], ["O", 0.9943, 0.531, 0.4188], ["O", 0.4198, 0.649, 0.6416], ["O", 0.4074, 0.1259, 0.6941], ["Nb", 0.4446, 0.0983, 0.8966], ["O", 0.3446, 0.9304, 0.7756], ["O", 0.5782, 0.4912, 0.6768], ["O", 0.3961, 0.8816, 0.6671], ["Nb", 0.5854, 0.3025, 0.4932], ["Nb", 0.3561, 0.04, 0.6529], ["O", 0.3847, 0.8653, 0.3991], ["O", 0.3355, 0.842, 0.9789], ["O", 0.5141, 0.3101, 0.7235], ["O", 0.3058, 0.6867, 0.7528], ["O", 0.6953, 0.7114, 0.8444], ["O", 0.8898, 0.3842, 0.8067], ["O", 0.4215, 0.4536, 0.7723], ["O", 0.6201, 0.5322, 0.7565], ["Nb", 0.3079, 0.7615, 0.6468], ["O", 0.7024, 0.4152, 0.9562], ["O", 0.4835, 0.4427, 0.9158], ["O", 0.9578, 0.1552, 0.653], ["O", 0.107, 0.0941, 0.7562], ["O", 0.8586, 0.4995, 0.9099], ["O", 0.6212, 0.0849, 0.8679], ["O", 0.2409, 0.8111, 0.5445], ["O", 0.3023, 0.4503, 0.6166], ["O", 0.1234, 0.2749, 0.5478], ["O", 0.3858, 0.3887, 0.3931], ["O", 0.5348, 0.4563, 0.6036], ["O", 0.0864, 0.157, 0.8297], ["Nb", 0.5282, 0.4725, 0.7217], ["O", 0.2086, 0.1226, 0.6536], ["O", 0.6263, 0.6853, 0.4709], ["O", 0.5529, 0.0647, 0.9294], ["Nb", 0.0843, 0.2271, 0.6576], ["Nb", 0.0555, 0.2509, 0.87], ["O", 0.4066, 0.3354, 0.6654], ["O", 0.9111, 0.4954, 0.4927], ["O", 0.4783, 0.8721, 0.8229], ["O", 0.1903, 0.4313, 0.4564], ["Nb", 0.8224, 0.8313, 0.8566], ["O", 0.941, 0.8209, 0.8309], ["Nb", 0.5277, 0.5046, 0.8013], ["Si", 0.2723, 0.6136, 0.7187], ["O", 0.5032, 0.5055, 0.981], ["O", 0.6777, 0.4169, 0.4765], ["O", 0.1393, 0.5264, 0.5669], ["Nb", 0.5512, 0.5417, 0.4662], ["Nb", 0.024, 0.4837, 0.817], ["O", 0.7643, 0.1693, 0.8225], ["O", 0.7493, 0.9695, 0.9577], ["O", 0.8998, 0.3029, 0.8753], ["O", 0.2374, 0.2385, 0.4207], ["O", 0.4622, 0.3631, 0.473], ["Nb", 0.7718, 0.324, 0.8341], ["Nb", 0.2528, 0.655, 0.5595], ["O", 0.3721, 0.0519, 0.8525], ["Nb", 0.4766, 0.4516, 0.5568], ["O", 0.7279, 0.9382, 0.8251], ["O", 0.7054, 0.1832, 0.4103], ["Nb", 0.1902, 0.9365, 0.5736], ["O", 0.5319, 0.7592, 0.9571], ["O", 0.0403, 0.1047, 0.4995], ["Si", 0.5314, 0.3792, 0.8812], ["Nb", 0.1583, 0.1394, 0.9339], ["O", 0.1478, 0.2928, 0.9065], ["Nb", 0.2351, 0.5869, 0.4635], ["O", 0.2629, 0.6006, 0.511], ["O", 0.6765, 0.3648, 0.8794], ["O", 0.6298, 0.8754, 0.8897], ["O", 0.4902, 0.4525, 0.8479], ["O", 0.4417, 0.0914, 0.6204], ["Si", 0.7154, 0.7727, 0.4513], ["O", 0.2343, 0.7, 0.6866], ["Nb", 0.6944, 0.0639, 0.4453], ["O", 0.6811, 0.7563, 0.4105], ["O", 0.5682, 0.3189, 0.5418], ["O", 0.1642, 0.9988, 0.9603], ["Si", 0.1472, 0.168, 0.5205], ["O", 0.2319, 0.6844, 0.4217], ["O", 0.9213, 0.328, 0.9592], ["O", 0.0907, 0.6623, 0.4751], ["O", 0.1793, 0.5113, 0.7229], ["Nb", 0.5596, 0.7826, 0.858], ["O", 0.9547, 0.5712, 0.8524], ["O", 0.0862, 0.5765, 0.7881], ["O", 0.5295, 0.7904, 0.7474], ["O", 0.5663, 0.0851, 0.8011], ["O", 0.1182, 0.2185, 0.975], ["O", 0.6566, 0.388, 0.8092], ["O", 0.7123, 0.907, 0.4628], ["O", 0.2212, 0.7094, 0.6068], ["O", 0.0551, 0.1026, 0.8988], ["Si", 0.9325, 0.6052, 0.8928], ["Nb", 0.1894, 0.3835, 0.5803], ["Si", 0.4027, 0.2614, 0.7014], ["O", 0.0374, 0.2529, 0.4503], ["O", 0.3986, 0.6091, 0.5677], ["O", 0.766, 0.1885, 0.9215], ["O", 0.5301, 0.5308, 0.5179], ["O", 0.0576, 0.6031, 0.9115], ["O", 0.6824, 0.6323, 0.0008], ["Nb", 0.7156, 0.0354, 0.9127], ["O", 0.0785, 0.3239, 0.6984], ["O", 0.8605, 0.3632, 0.3934], ["Nb", 0.4121, 0.0371, 0.8062], ["O", 0.8667, 0.7259, 0.8953], ["O", 0.3372, 0.3747, 0.5538], ["Nb", 0.4376, 0.4792, 0.6423], ["O", 0.0574, 0.7828, 0.9526], ["O", 0.8501, 0.1075, 0.4597], ["Nb", 0.3942, 0.7894, 0.9306], ["O", 0.0352, 0.0323, 0.4296], ["O", 0.5709, 0.0025, 0.4172], ["O", 0.1028, 0.3272, 0.6176], ["O", 0.0467, 0.9228, 0.5806], ["Nb", 0.8081, 0.3524, 0.9253], ["O", 0.2233, 0.2274, 0.4893], ["O", 0.3204, 0.1626, 0.7908], ["O", 0.265, 0.9225, 0.6187], ["O", 0.6369, 0.1424, 0.9939], ["O", 0.3165, 0.142, 0.9238], ["Nb", 0.9495, 0.5959, 0.4624], ["O", 0.6137, 0.1435, 0.4791]]}, "structure_after_r2scan": {"lattice_angstrom": [[11.592, 0.0, 0.0], [0.0, 11.592, 0.0], [0.0, 0.0, 38.514]], "sites_fractional": [["Ge", 0.9878, 0.9765, 0.3843], ["Ge", 0.2792, 0.2849, 0.3781], ["Ge", 0.9646, 0.4627, 0.3772], ["Ge", 0.2773, 0.763, 0.383], ["Ge", 0.4874, 0.9611, 0.3785], ["Ge", 0.7637, 0.2602, 0.3745], ["Ge", 0.5021, 0.4721, 0.3765], ["Ge", 0.766, 0.7906, 0.3735], ["Ge", 0.1254, 0.3755, 0.342], ["Sn", 0.3782, 0.1209, 0.3433], ["Ge", 0.1281, 0.867, 0.3463], ["Sn", 0.3869, 0.6254, 0.3416], ["Ge", 0.6275, 0.3649, 0.3375], ["Sn", 0.8904, 0.1197, 0.3403], ["Ge", 0.6244, 0.8791, 0.3357], ["Sn", 0.8728, 0.625, 0.3404], ["Ge", 0.0099, 0.2558, 0.3009], ["Ge", 0.2423, 0.9945, 0.3039], ["Ge", 0.0074, 0.754, 0.3026], ["Ge", 0.2469, 0.4999, 0.3026], ["Ge", 0.5014, 0.2475, 0.3007], ["Ge", 0.7497, 0.0021, 0.3003], ["Ge", 0.5056, 0.7534, 0.2996], ["Ge", 0.7433, 0.4968, 0.3007], ["Ge", 0.125, 0.125, 0.2646], ["Ge", 0.375, 0.375, 0.2646], ["Ge", 0.125, 0.625, 0.2646], ["Ge", 0.375, 0.875, 0.2646], ["Ge", 0.625, 0.125, 0.2646], ["Ge", 0.875, 0.375, 0.2646], ["Ge", 0.625, 0.625, 0.2646], ["Ge", 0.875, 0.875, 0.2646], ["Ge", 0.0041, 0.9959, 0.2282], ["Ge", 0.2459, 0.2541, 0.2282], ["Ge", 0.0041, 0.4959, 0.2282], ["Ge", 0.2459, 0.7541, 0.2282], ["Ge", 0.5041, 0.9959, 0.2282], ["Ge", 0.7459, 0.2541, 0.2282], ["Ge", 0.5041, 0.4959, 0.2282], ["Ge", 0.7459, 0.7541, 0.2282], ["Ge", 0.125, 0.375, 0.1894], ["Sn", 0.375, 0.125, 0.1894], ["Ge", 0.125, 0.875, 0.1894], ["Sn", 0.375, 0.625, 0.1894], ["Ge", 0.625, 0.375, 0.1894], ["Sn", 0.875, 0.125, 0.1894], ["Ge", 0.625, 0.875, 0.1894], ["Sn", 0.875, 0.625, 0.1894], ["Ge", 0.0041, 0.2541, 0.1505], ["Ge", 0.2459, 0.9959, 0.1505], ["Ge", 0.0041, 0.7541, 0.1505], ["Ge", 0.2459, 0.4959, 0.1505], ["Ge", 0.5041, 0.2541, 0.1505], ["Ge", 0.7459, 0.9959, 0.1505], ["Ge", 0.5041, 0.7541, 0.1505], ["Ge", 0.7459, 0.4959, 0.1505], ["Ge", 0.125, 0.125, 0.1141], ["Ge", 0.375, 0.375, 0.1141], ["Ge", 0.125, 0.625, 0.1141], ["Ge", 0.375, 0.875, 0.1141], ["Ge", 0.625, 0.125, 0.1141], ["Ge", 0.875, 0.375, 0.1141], ["Ge", 0.625, 0.625, 0.1141], ["Ge", 0.875, 0.875, 0.1141], ["Ge", 0.0072, 0.9949, 0.0776], ["Ge", 0.2422, 0.2511, 0.0756], ["Ge", 0.9964, 0.5068, 0.0765], ["Ge", 0.2497, 0.7485, 0.0776], ["Ge", 0.4969, 0.9966, 0.0769], ["Ge", 0.7562, 0.246, 0.0773], ["Ge", 0.4975, 0.4987, 0.078], ["Ge", 0.7557, 0.7524, 0.0767], ["Ge", 0.1192, 0.3855, 0.04], ["Sn", 0.3492, 0.1005, 0.0348], ["Ge", 0.1002, 0.8444, 0.0424], ["Sn", 0.3796, 0.6289, 0.0343], ["Ge", 0.6137, 0.359, 0.0451], ["Sn", 0.8845, 0.1203, 0.0344], ["Ge", 0.6281, 0.8765, 0.041], ["Sn", 0.9099, 0.6657, 0.0324], ["Ge", 0.998, 0.2763, 0.9977], ["Ge", 0.2319, 0.9378, 0.9987], ["Ge", 0.9563, 0.8366, 0.9844], ["Ge", 0.2335, 0.5013, 0.9988], ["Ge", 0.5137, 0.2181, 0.0059], ["Ge", 0.7204, 0.0144, 0.0012], ["Ge", 0.553, 0.7275, 0.0018], ["Ge", 0.6471, 0.4806, 0.9947], ["Si", 0.1278, 0.3716, 0.7274], ["Nb", 0.1387, 0.1953, 0.7901], ["Si", 0.9881, 0.1175, 0.4553], ["O", 0.4661, 0.2477, 0.8845], ["Nb", 0.3895, 0.7736, 0.7781], ["O", 0.2981, 0.4293, 0.9627], ["O", 0.5743, 0.5016, 0.4163], ["O", 0.1215, 0.5805, 0.9784], ["O", 0.446, 0.7026, 0.8904], ["O", 0.8571, 0.8975, 0.3939], ["O", 0.2503, 0.6913, 0.9315], ["O", 0.4733, 0.279, 0.9654], ["Si", 0.171, 0.2876, 0.4526], ["O", 0.1946, 0.0704, 0.5433], ["O", 0.1095, 0.3401, 0.8346], ["O", 0.8313, 0.7095, 0.4576], ["O", 0.0817, 0.3435, 0.7669], ["Si", 0.6571, 0.057, 0.8291], ["O", 0.3609, 0.551, 0.7124], ["Si", 0.4348, 0.4095, 0.9559], ["O", 0.8229, 0.9577, 0.8864], ["O", 0.2453, 0.2941, 0.7244], ["O", 0.4591, 0.6517, 0.8099], ["O", 0.3749, 0.921, 0.9102], ["O", 0.3923, 0.5739, 0.4537], ["Si", 0.1206, 0.6609, 0.9436], ["O", 0.9955, 0.5342, 0.4165], ["O", 0.3854, 0.6328, 0.6437], ["O", 0.3566, 0.1236, 0.6906], ["Nb", 0.4388, 0.0921, 0.8981], ["O", 0.3246, 0.9304, 0.7769], ["O", 0.5382, 0.4759, 0.6767], ["O", 0.3584, 0.877, 0.6628], ["Nb", 0.5794, 0.2954, 0.4918], ["Nb", 0.3011, 0.0351, 0.6503], ["O", 0.381, 0.8673, 0.3968], ["O", 0.3307, 0.8429, 0.9797], ["O", 0.4701, 0.299, 0.7229], ["O", 0.2634, 0.693, 0.7551], ["O", 0.675, 0.7043, 0.843], ["O", 0.8679, 0.3857, 0.8066], ["O", 0.3958, 0.4384, 0.7757], ["O", 0.5909, 0.5178, 0.7565], ["Nb", 0.2731, 0.7504, 0.6464], ["O", 0.6987, 0.4086, 0.9566], ["O", 0.479, 0.4406, 0.9174], ["O", 0.9114, 0.1818, 0.6485], ["O", 0.0906, 0.1025, 0.7593], ["O", 0.8569, 0.4875, 0.9097], ["O", 0.6109, 0.0796, 0.8687], ["O", 0.2443, 0.8131, 0.5466], ["O", 0.2826, 0.4386, 0.6105], ["O", 0.1012, 0.2723, 0.5439], ["O", 0.3763, 0.3961, 0.3895], ["O", 0.5141, 0.44, 0.6023], ["O", 0.0722, 0.1278, 0.8313], ["Nb", 0.4921, 0.4615, 0.7229], ["O", 0.1548, 0.1214, 0.6514], ["O", 0.6121, 0.683, 0.4688], ["O", 0.5474, 0.052, 0.9305], ["Nb", 0.0443, 0.2407, 0.6537], ["Nb", 0.0415, 0.2279, 0.87], ["O", 0.3553, 0.3399, 0.6663], ["O", 0.9058, 0.4804, 0.4887], ["O", 0.4565, 0.8667, 0.8237], ["O", 0.1844, 0.4289, 0.4552], ["Nb", 0.8063, 0.8184, 0.8543], ["O", 0.9179, 0.8057, 0.8262], ["Nb", 0.5045, 0.496, 0.8026], ["Si", 0.2387, 0.6143, 0.7214], ["O", 0.4993, 0.4971, 0.9828], ["O", 0.6687, 0.4178, 0.4774], ["O", 0.126, 0.5282, 0.5607], ["Nb", 0.5452, 0.5355, 0.4641], ["Nb", 0.0204, 0.4628, 0.8136], ["O", 0.7491, 0.1639, 0.822], ["O", 0.7473, 0.9643, 0.9581], ["O", 0.8894, 0.2907, 0.8746], ["O", 0.2421, 0.2372, 0.4199], ["O", 0.4575, 0.3448, 0.4692], ["Nb", 0.7561, 0.3193, 0.8342], ["Nb", 0.2468, 0.6523, 0.5563], ["O", 0.3617, 0.049, 0.8549], ["Nb", 0.4548, 0.4407, 0.5542], ["O", 0.7099, 0.9317, 0.8249], ["O", 0.6983, 0.1864, 0.4094], ["Nb", 0.1673, 0.9338, 0.5711], ["O", 0.5262, 0.7555, 0.9575], ["O", 0.0335, 0.0989, 0.4954], ["Si", 0.5226, 0.3752, 0.8827], ["Nb", 0.1527, 0.1362, 0.9352], ["O", 0.1422, 0.2806, 0.903], ["Nb", 0.2283, 0.5867, 0.4604], ["O", 0.2651, 0.6129, 0.5078], ["O", 0.667, 0.3613, 0.8801], ["O", 0.615, 0.869, 0.8895], ["O", 0.4752, 0.4475, 0.8498], ["O", 0.3753, 0.0895, 0.6157], ["Si", 0.7071, 0.7673, 0.4498], ["O", 0.2026, 0.6934, 0.6873], ["Nb", 0.692, 0.0604, 0.4429], ["O", 0.6767, 0.7516, 0.4087], ["O", 0.5491, 0.3109, 0.5401], ["O", 0.1553, 0.9994, 0.9628], ["Si", 0.1346, 0.1653, 0.5178], ["O", 0.2264, 0.6897, 0.4207], ["O", 0.9163, 0.318, 0.9595], ["O", 0.0822, 0.6527, 0.4755], ["O", 0.1476, 0.5092, 0.7237], ["Nb", 0.5415, 0.7778, 0.8582], ["O", 0.9676, 0.5432, 0.8531], ["O", 0.0844, 0.5694, 0.7901], ["O", 0.4933, 0.7782, 0.7473], ["O", 0.5485, 0.0795, 0.8023], ["O", 0.1202, 0.2238, 0.9749], ["O", 0.6367, 0.3806, 0.8105], ["O", 0.7066, 0.9024, 0.4605], ["O", 0.2042, 0.6952, 0.6049], ["O", 0.041, 0.0932, 0.9022], ["Si", 0.9326, 0.5899, 0.8914], ["Nb", 0.1668, 0.384, 0.5756], ["Si", 0.3564, 0.2575, 0.7007], ["O", 0.0366, 0.2476, 0.4461], ["O", 0.3895, 0.6033, 0.5676], ["O", 0.7594, 0.1795, 0.921], ["O", 0.5054, 0.5196, 0.5151], ["O", 0.052, 0.5984, 0.9128], ["O", 0.6784, 0.6295, 0.9999], ["Nb", 0.7089, 0.0256, 0.9131], ["O", 0.0436, 0.3286, 0.6965], ["O", 0.8557, 0.3677, 0.3925], ["Nb", 0.3939, 0.034, 0.8079], ["O", 0.8604, 0.7076, 0.8902], ["O", 0.3144, 0.37, 0.5476], ["Nb", 0.4143, 0.4689, 0.6393], ["O", 0.0516, 0.7779, 0.9538], ["O", 0.85, 0.1011, 0.4541], ["Nb", 0.3865, 0.7852, 0.9322], ["O", 0.0383, 0.0269, 0.4256], ["O", 0.568, 0.0024, 0.4149], ["O", 0.0744, 0.3356, 0.6132], ["O", 0.0245, 0.9042, 0.5677], ["Nb", 0.803, 0.343, 0.9255], ["O", 0.2157, 0.224, 0.4878], ["O", 0.3005, 0.1611, 0.7944], ["O", 0.206, 0.9131, 0.6202], ["O", 0.6362, 0.1388, 0.9934], ["O", 0.311, 0.1355, 0.9259], ["Nb", 0.9428, 0.5885, 0.4606], ["O", 0.6178, 0.1385, 0.4786]]}, "definitions": "The barrier for holes is the channel's valence edge less the insulator's, and that for electrons is the insulator's conduction edge less the channel's. By our own rule, the glass's valence edge passes over one filled level for every 20 anions, which in oxides usually puts it 0.2 to 0.7 eV under the highest, and with nitrogen can put it further. Its conduction edge passes over up to as many empty levels that are spread over fewer than ten atoms.", "notes_on_the_results": {"caveats": ["The channel has next to no gap in this calculation, and any that the real one has would lower the barrier for electrons."]}, "run_times": ["r²SCAN and HSE06 on the channel's crystal in our DFT code (8 atoms): 55 s on 16 vCPUs (Intel Xeon).", "melt, quench and vibrations of the glass with PET-MAD, 6 runs (104 atoms): 1,826 to 2,383 s each on 4 vCPUs (AMD EPYC, Intel Xeon).", "r²SCAN relaxation of the glass in our DFT code, 6 runs (104 atoms): 190 to 416 s each on 16 vCPUs (AMD EPYC).", "levels of the glass in our DFT code, once with HSE06 and twice with dielectric-dependent PBE0, 6 runs (104 atoms): 345 to 528 s each on 16 vCPUs (AMD EPYC).", "melt and quench of the insulator on the channel with PET-MAD, 10 runs (238 atoms): 558 to 3,204 s each on 16 vCPUs (AMD EPYC, Intel Xeon).", "r²SCAN relaxation of the stack in our DFT code, 10 runs (238 atoms): 328 to 592 s each on 16 vCPUs (AMD EPYC, Intel Xeon)."]}